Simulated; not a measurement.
{"formula": "LaCu3S3", "space_group": "R-3", "property": "lattice thermal conductivity", "of": {"temperature_K": 600}, "method": {"name": "the phonons' Boltzmann equation with three-phonon, four-phonon and isotope scattering, and wave-like tunnelling between branches, on forces from r²SCAN", "program": "The DFT code, phono3py 4.13 and FourPhonon 1.3, with our own scripts for the force constants", "known_error": "In our tests near 300 K, some in PBEsol, crystals that were too anharmonic for this method or had imaginary modes came out at 0.3 to 4 times the measured value."}, "notes": ["The crystal is taken as perfectly ordered, and any mixing of its elements on one kind of site, as in a solid solution, would usually lower the conductivity, and greatly if their masses differ widely.", "Wavevectors q are in the reciprocal axes of the conventional cell.", "The remaining notes are on the crystal's structure and ground state.", "r²SCAN puts Cu's and Ag's filled d levels too high, so such a compound's gap is typically 0.6 to 1.1 eV too narrow, and can close."], "caution": "Some of these results are doubtful; see the notes after them.", "values": {"conductivity_W_per_m_K": null}, "structure": {"cell": {"a": 6.753, "c": 20.017}, "sites": [["La", "6c", 0, 0, 0.1665], ["Cu", "18f", -0.0002, 0.3397, 0.6244], ["S", "18f", 0.0004, 0.3307, 0.4106]], "relaxed_in": "r²SCAN", "starting_structure": "a calculated one, made by putting other elements into a structure from the Materials Project or the Crystallography Open Database and relaxing it with the learned potential PET-OMat"}, "ground_state": {"method": "r²SCAN", "program": "dft", "energy_above_hull_meV_per_atom": 38, "magnetic_order": "none"}, "notes_on_the_results": {"notes": ["The conductivity isn't settled, since in displacements as large as thermal motion's at 600 K the cubic forces are 34.6% of the harmonic ones, and we trust force constants of the lattice at rest only up to 30%. The fitted force constants give no imaginary phonon.", "Its phonons' widths are on average 14.0% of their frequencies, where we trust this perturbation theory only up to 8%. Without four-phonon scattering, whose calculated rates are unsure once they are so high, the mean width would be 6.6%. The solution itself came to 0.72 W/(m K), as a mean over directions. That and the figures below may be far off, and count as no values. In our tests, crystals that were too anharmonic mostly came out at 0.4 to 0.9 times their measured conductivities, but CuI at 4 times. The force constants were fitted to the forces in 100 randomly displaced supercells, with Born charges found by perturbation theory with r²SCAN.", "By direction, the solution came to 0.76 W/(m K) in the plane of a and b, and 0.64 along c.", "The heat capacity is 2.16 MJ/(m³ K). In displacements as large as classical thermal motion's, the cubic forces are 35% of the harmonic ones. The strongest bonds set that figure, which says little of a loosely held atom. Over all the modes, most of which carry little heat, the phonons' widths are on average 14.0% of their frequencies, and would be 6.6% without four-phonon scattering. Four-phonon collisions make 38% of the scattering of those that carry the heat.", "Half of the heat is carried by phonons below 38 cm⁻¹, and nine tenths below 71, in a spectrum that reaches 328 and whose widest gap runs from 149 to 199. Half is carried by free paths of over 8.5 nm, in modes that hold 0.46% of the heat capacity. Half is carried by phonons that are faster than 2.4 km/s, and half by those that live longer than 3.2 ps. These medians follow whichever modes still carry the heat, so more scattering can raise them.", "By frequency, 8% of the heat is carried below 20 cm⁻¹, and from there, in steps of 10 cm⁻¹, the shares are 22, 25, 13, 17, 5, 4, 1 and 1%, with 5% above 100. By branch, counted from the lowest at each wavevector, the first 6 carry 27, 35, 28, 1, 2 and 1%, and the other 36 together 7%.", "These are the 8 modes with the largest shares of the heat on this mesh of 729 wavevectors, each with its number of equivalent wavevectors, its frequency, speed and lifetime, and their joint share: branch 3 at q = (1/9, 0, 0), ×6, 31 cm⁻¹, 4.7 km/s, 6.9 ps, 7.8%; branch 3 at q = (0, 0, 1/3), ×2, 29 cm⁻¹, 5.1 km/s, 12 ps, 5.0%; branch 2 at q = (1/9, 0, 0), ×6, 18 cm⁻¹, 2.8 km/s, 11 ps, 4.6%; branch 2 at q = (0, 1/9, 1/3), ×6, 24 cm⁻¹, 2.7 km/s, 9.8 ps, 3.2%; branch 2 at q = (1/9, 0, 1/3), ×6, 24 cm⁻¹, 2.8 km/s, 8.7 ps, 3.0%; branch 3 at q = (1/9, 0, 1/3), ×6, 38 cm⁻¹, 4.2 km/s, 3.6 ps, 2.8%; branch 3 at q = (0, 1/9, 1/3), ×6, 38 cm⁻¹, 4.3 km/s, 3.2 ps, 2.6%; branch 1 at q = (1/9, 0, 0), ×6, 12 cm⁻¹, 2.0 km/s, 11 ps, 2.3%. The modes nearest Γ also stand for the longer waves that the mesh misses, so their shares, and those of the lowest frequencies, depend on the mesh. The four-phonon rates are sampled at random, so the lifetime and share of a mode that is scattered mostly that way can be far off.", "It would be 62% higher without four-phonon scattering, the same with one isotope of each element, and the same by relaxation times, which treat every collision as resisting the flow. Tunnelling between modes gives 37% of it, or 0.27 W/(m K), which is left out of the shares of the heat above. Our own correction for the longest sound waves, which phono3py's mesh samples poorly, gives 10% of the conductivity. In grains of 100 nm, whose walls scatter every phonon, it is 0.66 W/(m K), or 92% as much. That includes 0.27 W/(m K) of tunnelling, which was calculated again with the walls' scattering added to the modes' widths. Of the heat in those grains, tunnelling aside, half is carried below 41 cm⁻¹ and nine tenths below 75, and the lowest three branches carry 88%. With tunnelling, the conductivity within such a grain is 0.71 W/(m K) along a, 0.71 along b and 0.58 along c. Tunnelling isn't calculated again for the mean values without four-phonon scattering and with one isotope of each element, but is held at 0.27 W/(m K).", "By the fitted force constants, the lowest optical mode at Γ is 68 cm⁻¹, moving the atoms mostly perpendicular to c, with 81% of its kinetic energy on Cu and 19% on S; and the lowest mode of the waves that double the cell, at q = (0, 0, 3/2), is 36 cm⁻¹, moving the atoms mostly perpendicular to c, with 47% of its kinetic energy on Cu, 34% on La and 19% on S. Under 40 cm⁻¹ the fit can be off by tens of cm⁻¹, and can hide a weak instability. A mode can be low because its atoms are heavy, so these shares needn't show which atom is held most loosely.", "At 600 K its phonons are strongly damped. Heat then also shifts their frequencies, which is left out, and can change the value by a third or more.", "A separate calculation of its harmonic spectrum, by frozen waves, found no imaginary mode at its own wavevectors."]}, "run_times": {"this_property": ["Drawing of randomly displaced supercells: 2 s on 4 vCPUs (AMD EPYC).", "r²SCAN single point, 104 runs: from 10 s (42 atoms, 9 k-points) to 47 s (70 atoms, 12 k-points) on 16 vCPUs (AMD EPYC), summing to 37 min.", "r²SCAN DFPT permittivity and Born charges with their ground state (14 atoms, 4×4×4 k-mesh, further k-points of its own for the field's response): 38 s on 16 vCPUs (AMD EPYC).", "phono3py and FourPhonon, phonon Boltzmann transport with three-phonon scattering and randomly sampled four-phonon processes, after a fit of force constants to given forces (14 atoms, 729 three-phonon q-points): 6.9 min on 16 vCPUs (AMD EPYC).", "Together these used 12 vCPU-hours."]}}